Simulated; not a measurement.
{"material": "amorphous SiO₂/largely crystalline HfO₂ with an oxide layer of 75% Sm and 25% Zr", "family": "dipole layers between amorphous silica and largely crystalline hafnia", "design": {"dopant": "Zr", "codopant": "Sm", "share": 75}, "added_cations_1e14_per_cm2": {"Sm": 5.44, "Zr": 1.81}, "method": "Learned potentials made this structure. NEP89 quenched the two films, and PET-MAD relaxed them, and then, with every mass set to 25 u, melted the middle of the stack at 5000 K, held it at 3200 K for 4.5 ps, cooled it to 1400 K in 9 ps and then to 100 K, and relaxed it. r²SCAN in our DFT code at 500 eV (PAW, Γ point, dipole correction) then relaxed it for up to 12 steps, towards 0.12 eV/Å. Atoms tagged 0 stayed where the potentials put them, and those tagged 2 moved as one body. The undoped stacks' and crystalline oxides' values were calculated beforehand in our DFT code, with the same PAW files. A threshold shift is the vacuum step of a blank, which is the same stack with a layer of HfO₂, less this stack's. The learned potential is poor for open 4f shells, so it melted Y in place of Sm, and only the DFT relaxation tells the two apart. There Sm is trivalent, with its 4f electrons held in the core, so their levels are left out of the gap.", "check_against_measurements": "This method missed its check: for six elements, differences between mean shifts were 0.32 V off, where 0.25 was allowed and predicting no change gives 0.44. That supports a large change's direction, and not its size. The other quantities are unchecked. No measured shift was compared for Sm. No measured shift was compared for Zr.", "limits": "There is no silicon channel, gate metal or fixed charge, and the layer was put at the interface by hand. The potentials have no explicit long-range electrostatics. PET-MAD's energies favour large dipoles more than r²SCAN's do, so it probably exaggerates differences between layers. The slab's free faces can set its gap. The melt's height is fixed by an assumed volume for each oxide, which the added thickness mostly repeats.", "note": "This is one small glass. Its step scatters from glass to glass by 0.6 to 1.2 V, depending on the layer, so only the mean of many is a prediction. A state's shares are as our DFT code divides it among the atoms, and another division would give other shares.", "caution": "Some of these results are doubtful; see the notes after them.", "zero_of_the_shifts": "The blank only adds HfO₂ to HfO₂, which should shift nothing, yet its vacuum step lies 0.26 ± 0.05 V from that of the stack with no layer, for an unknown cause. So the zero of these shifts is unsure by about that much, and those from the blank were mostly more negative than the measured ones.", "threshold_shift_of_all_cells_V": {"mean": -0.406, "standard_error": 0.067, "cells": 128, "mean_from_the_stack_with_no_layer": -0.142}, "r2SCAN": {"vacuum_step_hafnia_less_silica_eV": -1.101, "slab_gap_eV": 4.555, "highest_filled_state_shares": {"O": 0.96, "Si": 0.0, "Hf": 0.04, "Sm": 0.0, "Zr": 0.0}, "lowest_empty_state_shares": {"O": 0.4, "Si": 0.0, "Hf": 0.58, "Sm": 0.01, "Zr": 0.0}, "threshold_shift_V": -0.483, "largest_force_left_eV_per_angstrom": 0.403, "dopants": {"Sm": {"effective_coordination_number": 5.32, "oxygen_bond_angstrom": 2.328, "share_of_its_oxygens_on_Si": 0.44, "share_of_its_oxygens_on_Hf": 0.48}, "Zr": {"effective_coordination_number": 4.93, "oxygen_bond_angstrom": 2.038, "share_of_its_oxygens_on_Si": 0.6, "share_of_its_oxygens_on_Hf": 0.1}}, "Si_O_Si_bridges": 41, "oxygens_on_one_Si": 14, "O_O_bonds": 0}, "structure_from_the_learned_potentials": {"cell_angstrom": [10.5, 10.5, 29.0], "elements": "O O Si O O O O Si O O O Si O O O Si O Si Si O O O O O O O Si O Si Si O O O Si O O Si O Si O Si O O O O Si O O Si O Si O O O O Si O O Si O O Si Si O O Si Si O Si Si O O O Hf O Hf O Hf Hf Hf Hf Hf O O O O O Hf O O O O O O O Hf O Hf O Hf O Hf O O Hf O Hf O Hf O O O Hf O O O O Hf O O O O O Hf O Hf Hf O O O Hf O Hf O O O O Hf O Hf O O O O O Sm O O Sm O Zr O Sm O Sm Zr O O Sm O O O O Sm O", "tags": "011101100111100111110100110110010101000001100110000011000111101100001101111222121222221211121211222122211122121111222122121211211211111122222121111111111111111111111", "positions_angstrom": [[8.967, 6.445, 8.137], [9.431, 9.795, 14.565], [1.376, 3.823, 11.968], [5.165, 6.792, 9.632], [9.405, 0.626, 8.023], [7.882, 5.092, 12.16], [9.249, 4.639, 10.168], [9.169, 3.607, 6.268], [5.308, 5.463, 5.309], [4.171, 5.494, 16.647], [8.653, 7.285, 13.05], [7.766, 6.723, 11.828], [3.822, 7.686, 11.698], [7.286, 8.563, 7.9], [1.901, 3.538, 7.55], [4.49, 8.169, 15.028], [8.431, 0.14, 10.415], [2.031, 4.348, 8.967], [9.626, 10.347, 9.407], [2.826, 9.658, 9.758], [4.008, 9.13, 7.389], [3.612, 4.752, 9.138], [6.119, 5.39, 7.742], [0.86, 5.498, 8.81], [1.609, 9.494, 12.408], [8.242, 2.474, 11.606], [3.455, 10.267, 8.385], [2.79, 0.204, 14.336], [1.513, 9.427, 10.75], [6.698, 5.622, 6.19], [3.082, 10.198, 5.227], [0.505, 0.081, 10.203], [2.336, 0.606, 7.561], [7.582, 0.994, 11.498], [7.866, 4.524, 5.843], [2.105, 2.856, 12.971], [9.377, 0.523, 6.396], [7.292, 7.122, 5.834], [1.704, 3.716, 5.947], [3.676, 7.601, 5.094], [1.979, 0.696, 5.966], [1.174, 7.845, 10.679], [5.566, 9.274, 10.398], [3.804, 6.419, 7.274], [4.608, 0.813, 8.908], [4.183, 0.27, 13.466], [6.188, 1.368, 10.781], [8.884, 2.026, 5.943], [8.414, 7.812, 8.811], [9.402, 3.874, 7.853], [4.685, 5.792, 8.465], [0.396, 0.261, 5.818], [1.644, 3.576, 10.371], [1.526, 5.405, 12.38], [2.661, 4.949, 5.384], [9.754, 5.168, 8.758], [0.123, 4.007, 5.585], [10.216, 3.807, 12.392], [5.704, 6.085, 16.56], [4.999, 1.436, 14.179], [8.04, 7.272, 10.321], [7.172, 8.71, 6.266], [8.83, 3.925, 11.519], [4.086, 0.34, 11.844], [8.358, 9.813, 5.897], [4.127, 9.036, 5.773], [3.829, 6.07, 5.691], [2.122, 2.226, 5.39], [5.183, 7.784, 10.91], [5.025, 0.321, 10.478], [5.762, 9.239, 5.6], [9.654, 8.797, 8.961], [9.215, 4.738, 18.244], [7.499, 3.551, 17.974], [3.757, 4.666, 20.206], [3.872, 9.606, 22.372], [0.371, 5.725, 23.851], [2.12, 1.77, 23.475], [3.83, 8.72, 18.508], [7.368, 4.362, 22.382], [5.679, 5.854, 19.784], [2.121, 7.022, 23.48], [9.111, 5.772, 21.9], [7.373, 8.17, 23.906], [9.108, 0.522, 21.888], [0.37, 8.168, 23.902], [3.867, 9.931, 20.268], [0.37, 4.359, 22.377], [9.18, 10.067, 18.159], [2.179, 9.951, 18.358], [7.25, 1.937, 19.5], [5.623, 8.492, 22.091], [0.806, 8.571, 16.405], [2.119, 5.771, 21.896], [0.383, 7.177, 19.916], [0.411, 8.648, 18.439], [7.368, 2.917, 23.904], [7.37, 9.608, 22.372], [9.117, 3.246, 22.088], [9.054, 6.124, 19.747], [9.119, 8.492, 22.088], [0.369, 9.607, 22.373], [7.365, 0.475, 23.846], [0.403, 4.684, 20.291], [7.427, 8.709, 18.344], [1.968, 4.812, 18.165], [9.116, 1.771, 23.474], [5.618, 3.245, 22.09], [2.118, 0.858, 19.757], [5.622, 5.774, 21.898], [7.163, 2.1, 16.588], [5.555, 10.016, 18.296], [0.341, 3.45, 18.708], [9.347, 2.203, 18.054], [3.872, 0.472, 23.845], [2.122, 3.242, 22.085], [0.37, 2.915, 23.897], [9.113, 0.858, 19.752], [5.617, 0.522, 21.886], [3.871, 8.167, 23.902], [7.448, 4.701, 20.215], [2.12, 8.492, 22.088], [7.278, 7.224, 19.884], [5.622, 7.021, 23.484], [2.192, 7.416, 18.192], [3.677, 3.536, 18.191], [5.618, 1.768, 23.475], [5.825, 7.138, 17.882], [4.022, 7.183, 19.866], [0.362, 0.475, 23.844], [5.648, 0.772, 19.869], [0.312, 1.972, 20.15], [2.175, 6.075, 19.802], [5.791, 7.166, 15.259], [4.042, 1.924, 19.525], [0.332, 9.934, 20.168], [7.367, 5.725, 23.862], [9.119, 7.022, 23.484], [3.867, 2.914, 23.904], [3.87, 4.359, 22.378], [2.117, 0.52, 21.892], [1.922, 2.283, 18.25], [3.87, 5.724, 23.854], [7.438, 9.898, 20.146], [9.097, 7.56, 18.165], [7.508, 8.946, 14.082], [7.244, 9.636, 16.274], [6.262, 7.29, 12.064], [8.968, 0.732, 16.27], [6.965, 5.083, 16.566], [0.873, 9.611, 14.676], [0.973, 4.7, 15.362], [2.076, 6.421, 16.15], [0.754, 7.406, 14.09], [2.226, 2.336, 15.063], [2.055, 7.361, 12.451], [7.424, 0.166, 12.839], [5.045, 9.361, 14.017], [5.463, 0.81, 16.182], [0.586, 1.011, 15.572], [3.248, 7.369, 14.414], [3.959, 2.43, 16.575], [4.053, 8.85, 16.428], [10.188, 5.594, 13.922], [5.611, 4.162, 18.551]]}, "structure_after_r2SCAN": {"cell_angstrom": [10.5, 10.5, 29.0], "elements": "O O Si O O O O Si O O O Si O O O Si O Si Si O O O O O O O Si O Si Si O O O Si O O Si O Si O Si O O O O Si O O Si O Si O O O O Si O O Si O O Si Si O O Si Si O Si Si O O O Hf O Hf O Hf Hf Hf Hf Hf O O O O O Hf O O O O O O O Hf O Hf O Hf O Hf O O Hf O Hf O Hf O O O Hf O O O O Hf O O O O O Hf O Hf Hf O O O Hf O Hf O O O O Hf O Hf O O O O O Sm O O Sm O Zr O Sm O Sm Zr O O Sm O O O O Sm O", "tags": "011101100111100111110100110110010101000001100110000011000111101100001101111222121222221211121211222122211122121111222122121211211211111122222121111111111111111111111", "positions_angstrom": [[8.967, 6.445, 8.137], [9.88, 10.437, 14.109], [1.357, 4.061, 11.999], [5.186, 6.859, 9.567], [9.405, 0.626, 8.023], [7.964, 5.242, 12.246], [9.382, 4.906, 10.262], [9.169, 3.607, 6.268], [5.308, 5.463, 5.309], [4.676, 6.288, 16.308], [8.726, 7.51, 12.966], [7.779, 6.855, 11.846], [3.768, 7.547, 11.602], [7.286, 8.563, 7.9], [1.901, 3.538, 7.55], [4.748, 9.014, 14.712], [8.56, 0.154, 10.573], [2.026, 4.361, 8.972], [9.643, 10.373, 9.416], [2.842, 9.616, 9.722], [4.008, 9.13, 7.389], [3.611, 4.762, 9.148], [6.119, 5.39, 7.742], [0.86, 5.498, 8.81], [1.805, 9.758, 12.305], [8.342, 2.735, 11.142], [3.455, 10.267, 8.385], [3.082, 0.768, 14.134], [1.533, 9.589, 10.692], [6.698, 5.622, 6.19], [3.082, 10.198, 5.227], [0.564, 0.227, 10.087], [2.336, 0.606, 7.561], [7.725, 1.275, 11.406], [7.866, 4.524, 5.843], [2.261, 3.281, 13.005], [9.377, 0.523, 6.396], [7.292, 7.122, 5.834], [1.704, 3.716, 5.947], [3.676, 7.601, 5.094], [1.979, 0.696, 5.966], [1.035, 8.052, 10.765], [5.523, 9.333, 10.529], [3.804, 6.419, 7.274], [4.608, 0.813, 8.908], [4.352, 0.949, 13.169], [6.338, 1.386, 10.629], [8.884, 2.026, 5.943], [8.414, 7.812, 8.811], [9.402, 3.874, 7.853], [4.685, 5.792, 8.465], [0.396, 0.261, 5.818], [1.609, 3.68, 10.421], [1.352, 5.653, 12.353], [2.661, 4.949, 5.384], [9.754, 5.168, 8.758], [0.123, 4.007, 5.585], [10.221, 3.863, 12.526], [6.192, 6.919, 16.144], [5.02, 2.273, 13.747], [8.001, 7.336, 10.312], [7.172, 8.71, 6.266], [8.925, 4.13, 11.553], [4.069, 0.79, 11.595], [8.358, 9.813, 5.897], [4.127, 9.036, 5.773], [3.829, 6.07, 5.691], [2.122, 2.226, 5.39], [5.164, 7.783, 10.896], [5.111, 0.41, 10.408], [5.762, 9.239, 5.6], [9.638, 8.823, 8.988], [9.634, 5.787, 17.767], [8.036, 4.495, 17.407], [4.355, 5.78, 19.78], [4.403, 10.786, 21.947], [0.902, 6.905, 23.427], [2.65, 2.95, 23.05], [4.294, 9.818, 18.139], [7.898, 5.542, 21.957], [6.244, 6.921, 19.357], [2.651, 8.202, 23.055], [9.641, 6.953, 21.475], [7.903, 9.35, 23.482], [9.639, 1.702, 21.464], [0.901, 9.348, 23.478], [4.364, 11.061, 19.842], [0.901, 5.539, 21.952], [9.655, 11.074, 17.802], [2.647, 11.033, 17.928], [7.729, 3.003, 18.943], [6.154, 9.672, 21.666], [1.171, 9.275, 16.129], [2.65, 6.952, 21.472], [0.905, 8.285, 19.577], [0.894, 9.694, 18.122], [7.898, 4.097, 23.48], [7.9, 10.788, 21.947], [9.647, 4.426, 21.663], [9.585, 7.147, 19.346], [9.65, 9.672, 21.663], [0.9, 10.787, 21.948], [7.895, 1.655, 23.421], [0.873, 5.778, 19.774], [7.94, 9.724, 18.016], [2.57, 5.847, 17.862], [9.646, 2.952, 23.049], [6.149, 4.426, 21.666], [2.612, 1.991, 19.304], [6.152, 6.954, 21.473], [7.737, 3.124, 15.94], [6.071, 11.021, 17.904], [0.852, 4.558, 18.038], [9.837, 3.218, 17.542], [4.402, 1.652, 23.42], [2.652, 4.423, 21.66], [0.901, 4.096, 23.472], [9.64, 1.973, 19.3], [6.148, 1.703, 21.462], [4.401, 9.347, 23.477], [7.978, 5.819, 19.858], [2.651, 9.673, 21.663], [7.787, 8.328, 19.535], [6.152, 8.201, 23.06], [2.699, 8.48, 17.859], [4.298, 4.593, 17.817], [6.149, 2.948, 23.05], [6.477, 7.949, 17.431], [4.596, 8.287, 19.433], [0.893, 1.655, 23.42], [6.141, 1.845, 19.432], [0.85, 3.106, 19.571], [2.715, 7.157, 19.426], [6.045, 7.992, 14.856], [4.518, 3.044, 19.222], [0.847, 11.084, 19.765], [7.898, 6.906, 23.437], [9.65, 8.203, 23.059], [4.398, 4.095, 23.479], [4.401, 5.539, 21.954], [2.648, 1.7, 21.467], [2.48, 3.326, 17.66], [4.401, 6.905, 23.429], [7.936, 11.047, 19.764], [9.609, 8.573, 17.82], [7.904, 9.464, 13.888], [7.759, 10.396, 15.971], [6.237, 7.296, 12.04], [9.426, 1.572, 15.75], [7.499, 5.982, 15.893], [1.297, 10.223, 14.407], [1.032, 5.057, 15.747], [2.309, 7.175, 15.964], [0.86, 7.566, 14.156], [2.717, 2.938, 15.138], [2.018, 7.568, 12.438], [7.612, 0.945, 12.961], [5.334, 10.122, 13.64], [6.054, 1.661, 15.622], [1.076, 1.517, 15.432], [3.381, 8.296, 14.242], [4.73, 3.264, 16.39], [4.571, 9.797, 16.103], [10.084, 5.821, 14.148], [6.243, 5.206, 18.098]]}, "notes_on_the_results": {"known_limit": "Where our DFT code holds a lanthanide's 4f shell in the core, it uses pslibrary's PAW files with an added f projector. That projector was set by agreement with VASP, so a repeat in VASP isn't wholly independent. "}, "run_times": ["melt and quench of 2 cells with the learned potential PET-MAD, 64 runs (165 atoms): 2,221 to 6,675 s each on 4 vCPUs (AMD EPYC, Intel Xeon).", "r²SCAN relaxation in our DFT code, 128 runs (165 atoms): 161 to 1,222 s each on 16 vCPUs (AMD EPYC, Intel Xeon).", "HSE06 single point in our DFT code, 4 runs (165 atoms): 526 to 1,057 s each on 16 vCPUs (AMD EPYC, Intel Xeon)."]}